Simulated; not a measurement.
{"formula": "Hf5CN4", "space_group": "R-3m", "property": "band gap", "method": {"name": "HSE06, without phonons or spin–orbit coupling", "program": "dft", "known_error": "In our tests HSE06 closed several narrow gaps, of up to 0.3 eV, and an optical one of 0.75 eV. A zero can also be false where the real crystal has a lower symmetry."}, "notes": ["The calculation keeps the crystal's symmetry, so it could miss a gap that needs orbitals or charges to order, or atoms to pair.", "The remaining notes are on the crystal's structure and ground state.", "Another structure of this formula, one from Alexandria in space group I4/m, lies 16 meV per atom below the crystal."], "values": {"band_gap_eV": 0.0}, "structure": {"cell": {"a": 3.221, "c": 39.337}, "sites": [["Hf", "3a", 0, 0, 0], ["Hf", "6c", 0, 0, 0.1995], ["Hf", "6c", 0, 0, 0.3992], ["C", "3b", 0, 0, 0.5], ["N", "6c", 0, 0, 0.0984], ["N", "6c", 0, 0, 0.2999]], "relaxed_in": "r²SCAN", "starting_structure": "a calculated one, made by putting other elements into a structure from the Materials Project or the Crystallography Open Database and relaxing it with the learned potential PET-OMat"}, "ground_state": {"method": "r²SCAN", "program": "dft", "energy_above_hull_meV_per_atom": 28, "band_gap_eV": 0.0, "band_gap_with_spin_orbit_eV": 0.0, "magnetic_order": "none"}, "run_times": {"this_property": ["HSE06 single point with band energies (10 atoms, 169 k-points, bands at 9 k-points): 4.0 min on 16 vCPUs (AMD EPYC)."]}}